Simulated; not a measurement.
{"formula": "ScB3O6", "space_group": "C2", "property": "elastic stiffness", "method": {"name": "r²SCAN, from the stresses under strains of about 1% with the atoms relaxed, at 0 K", "program": "dft", "known_error": "In our tests of r²SCAN on semiconductors and insulators without moments, the bulk modulus was typically 6% from the measured one (167 crystals), and the shear modulus 4%, mostly too high (57)."}, "notes": ["The constants are the independent ones, in Voigt's notation, with x along a and y in the plane of a and b.", "The first three moduli are a polycrystal's, as Hill's means of Reuss's and Voigt's bounds, and they give the sound speeds and the Debye temperature. The hydrostatic bulk modulus is a single crystal's, in the limit of zero pressure. The minimum conductivity is Cahill's estimate of what vibrations alone would carry in the same solid fully disordered, at high temperature, and isn't the crystal's.", "An elastically stable crystal can still have unstable vibrations.", "The remaining notes are on the crystal's structure and ground state.", "The gap in r²SCAN is typically 20 to 30% too narrow, by our tests."], "caution": "Some of these results are doubtful; see the notes after them.", "structure": {"cell": {"a": 6.078, "b": 5.854, "c": 6.479, "beta": 94.95}, "sites": [["Sc", "2a", 0, 0, 0], ["B", "2b", 0, 0.8787, 0.5], ["B", "4c", 0.2181, 0.1877, 0.7052], ["O", "4c", 0.0531, 0.0212, 0.6874], ["O", "4c", 0.1869, 0.7414, 0.4657], ["O", "4c", 0.2458, 0.7659, 0.0943]], "relaxed_in": "r²SCAN", "starting_structure": "a calculated one, made by putting other elements into a structure from the Materials Project or the Crystallography Open Database and relaxing it with the learned potential PET-OMat"}, "values": {"bulk_modulus_GPa": 79.6, "shear_modulus_GPa": 25.7, "young_modulus_GPa": 69.7, "poisson_ratio": 0.35, "elastically_stable": true, "elastic_constants_GPa": {"C11": 124, "C12": 96.0, "C13": 75.2, "C22": 95.4, "C23": 54.2, "C33": 264, "C44": 8.6, "C55": 20.6, "C66": 81.9, "C15": -20.9, "C25": -17.2, "C35": -51.8, "C46": -5.2}, "density_g_per_cm3": 2.51, "hydrostatic_bulk_modulus_GPa": 55.3, "bulk_modulus_bounds_GPa": [55.3, 104], "shear_modulus_bounds_GPa": [12.1, 39.4], "universal_anisotropy_index": 12, "bulk_over_shear_modulus": 3.09, "young_moduli_along_x_y_z_GPa": [25.3, 20.5, 127], "linear_compressibilities_along_x_y_z_per_TPa": [-1.89, 13.3, 6.69], "longitudinal_sound_speed_km_per_s": 6.74, "transverse_sound_speed_km_per_s": 3.2, "mean_sound_speed_km_per_s": 3.61, "debye_temperature_K": 476, "minimum_lattice_thermal_conductivity_W_per_m_K": 1.4}, "ground_state": {"method": "r²SCAN", "program": "dft", "energy_above_hull_meV_per_atom": 42, "magnetic_order": "none"}, "notes_on_the_results": {"notes": ["The crystal is so anisotropic that its polycrystal's moduli are only a rough guide."]}, "run_times": {"this_property": ["r²SCAN relaxation in a fixed cell for the elastic constants, 6 runs (10 atoms, 192 k-points): from 17 s (5 steps) to 77 s (6 steps) on 4 vCPUs (Intel Xeon), summing to 3.6 min.", "r²SCAN relaxation in a fixed cell for the elastic constants, 3 runs (10 atoms, 192 k-points): from 11 s (5 steps) to 13 s (6 steps) on 16 vCPUs (AMD EPYC), summing to 36 s.", "Together these used 24 vCPU-minutes."]}}